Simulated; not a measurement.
{"formula": "Cu3Ag", "space_group": "C2/c", "property": "electric field gradients and quadrupole couplings", "method": {"name": "r²SCAN", "program": "dft", "known_error": "In our tests on 74 crystals, 83 quadrupole couplings of various elements lay typically 10% from the measured ones, and within 25% four times in five, though small ones can be far off."}, "caution": "Some of these results are doubtful; see the notes after them.", "values": {"sites": null}, "structure": {"cell": {"a": 9.139, "b": 5.283, "c": 4.598, "beta": 110.66}, "sites": [["Cu", "4e", 0, 0.1229, 0.25], ["Cu", "8f", 0.2456, 0.1184, 0.7308], ["Ag", "4e", 0, 0.6358, 0.25]], "relaxed_in": "r²SCAN", "starting_structure": "a calculated one from the Open Quantum Materials Database"}, "ground_state": {"method": "r²SCAN", "program": "dft", "energy_above_hull_meV_per_atom": 105, "magnetic_order": "none"}, "notes_on_the_results": {"notes": ["The gradients are for atoms at rest. Vzz is the tensor's principal value of largest size, in 10²¹ V/m², and η its asymmetry. C_Q is the size of eQVzz/h, for ⁶³Cu, which has spin 3/2 and Q = −220 mb (Stone, IAEA, INDC(NDS)-0833, 2021). A site's number counts its element's sites in the structure's order. None is given as a value, since a gradient at Cu didn't settle.", "The gradient at Cu1 didn't settle, since its Vzz of about +0.33 changes by 0.09 on a coarser mesh of k-points.", "At Cu2, Vzz = +0.53 at 54° to its shortest bond (to Cu) and η = 0.51, so ⁶³Cu has C_Q = 2.83 MHz and its NQR line at 1.47 MHz. A coarser mesh of k-points changes it by 16%.", "By Löwdin's projections, Cu2's d orbitals hold 9.82 electrons, and dxy + dx²−y² − (dxz + dyz)/2 − dz² is 0.00, with z along the axis of Vzz. These counts move charge from anions to cations, so they compare only between sites with like neighbours, and to about 0.03 electron. A positive imbalance makes Vzz more positive, but uneven p orbitals, which aren't counted, often outweigh it.", "Vzz at other sites: Ag +0.85.", "At another element's site that isn't called unsure, a coarser mesh of k-points may change the gradient by up to a quarter, or by 0.04 × 10²¹ V/m² where it is small.", "The remaining notes are on the crystal's structure and ground state.", "Another structure of this formula, one from OQMD in space group P4/nmm, lies 47 meV per atom below the crystal."]}, "run_times": {"this_property": ["r²SCAN single point with electric field gradients, 2 runs (8 atoms): 48 s (1,728 k-points) and 69 s (3,840 k-points) on 16 vCPUs (Intel Xeon).", "r²SCAN single point (8 atoms, 900 k-points): 35 s on 16 vCPUs (Intel Xeon).", "Together these used 41 vCPU-minutes."]}}